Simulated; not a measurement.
{"formula": "Cu3Cr3Te8", "space_group": "R-3m", "property": "band gap", "method": {"name": "HSE06, without phonons or spin–orbit coupling", "program": "dft", "known_error": "In our tests HSE06 left no gap in two magnets that are measured to have one of about 1 eV or more."}, "notes": ["The calculation keeps the crystal's symmetry, so it could miss a gap that needs orbitals or charges to order, or atoms to pair.", "The remaining notes are on the crystal's structure and ground state.", "r²SCAN can give a metal moments that are too large, or that the real one lacks, and can choose the wrong order."], "structure": {"cell": {"a": 7.861, "c": 19.531}, "sites": [["Cu", "3a", 0, 0, 0], ["Cu", "6c", 0, 0, 0.3743], ["Cr", "9d", 0.5, 0, 0.5], ["Te", "6c", 0, 0, 0.2433], ["Te", "18h", 0.1577, 0.8423, 0.086]], "relaxed_in": "r²SCAN", "starting_structure": "a calculated one from the Alexandria database"}, "values": {"band_gap_eV": 0.0}, "ground_state": {"method": "r²SCAN", "program": "dft", "energy_above_hull_meV_per_atom": 34, "band_gap_eV": 0.0, "band_gap_with_spin_orbit_eV": 0.0, "magnetic_order": "antiferromagnetic"}, "run_times": {"this_property": ["HSE06 single point with band energies, 2 runs (28 atoms, 16 k-points, bands at 7 k-points, spin-polarised): 2.9 to 3.0 min each on 32 vCPUs (AMD EPYC).", "PBEsol+U single point, 6 runs (28 atoms, 4 k-points, spin-polarised): 14 to 26 s each on 4 vCPUs (AMD EPYC), summing to 1.9 min.", "PBEsol+U search for the lowest filling of the orbitals (28 atoms, 4 k-points, spin-polarised, light settings): 25 s on 4 vCPUs (AMD EPYC).", "Together these used 3.3 vCPU-hours."]}}